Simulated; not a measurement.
{"formula": "Ba3P2S8", "space_group": "P-3m1", "property": "Seebeck coefficient against doping and temperature", "of": {"carriers": "holes"}, "method": {"name": "Boltzmann equation at a constant relaxation time, on r²SCAN's bands with spin–orbit coupling and without rVV10", "program": "The DFT code and BoltzTraP2 26.3.1", "known_error": "In our only tests with gaps over 1 eV in r²SCAN, on three oxides and TiCoSb, whose gaps reach 2.2 eV, it fell short of all 14 measured coefficients, typically by a third. Our checks add no k-points between the lines that a note describes, so a value can occasionally be off by several times what they show, above all where many bands cross near an edge, as in a supercell."}, "notes": ["Each mass is that of one parabolic band with as many holes and the same conductivity or Seebeck coefficient.", "While one sign of carrier conducts, the coefficient depends on how the relaxation time changes with energy, and not on its length. The second set of values has scattering in proportion to the density of states, which in doped crystals missed measurements by more, nearly always falling short, and sometimes had the wrong sign.", "Doping only moves the Fermi level in the static crystal's bands, which is crude at 10²¹ per cm³. Phonon drag and polarons are left out, and whether the crystal can be so doped or so heated isn't calculated.", "The remaining notes are on the crystal's structure and ground state.", "The gap in r²SCAN+rVV10 is typically 20 to 30% too narrow, by our tests."], "caution": "Some of these results are doubtful; see the notes after them.", "structure": {"cell": {"a": 6.623, "c": 8.668}, "sites": [["Ba", "1a", 0, 0, 0], ["Ba", "2d", "1/3", "2/3", 0.3688], ["P", "2d", "1/3", "2/3", 0.7828], ["S", "2d", "1/3", "2/3", 0.0149], ["S", "6i", 0.1689, 0.8311, 0.692]], "relaxed_in": "r²SCAN+rVV10", "starting_structure": "a calculated one from the Materials Project"}, "values": {"net_doping_per_cm3": [1e+18, 1e+19, 1e+20, 1e+21], "seebeck_coefficient_microvolt_per_K": {"300 K": [521, 323, 129, 64], "600 K": [607, 409, 219, 108], "900 K": [690, 493, 301, 153]}, "seebeck_coefficient_with_scattering_by_density_of_states_microvolt_per_K": {"300 K": [504, 306, 108, -55], "600 K": [559, 361, 162, -13], "900 K": [611, 412, 215, 35]}, "seebeck_coefficient_by_axis_microvolt_per_K": {"a": {"300 K": [521, 322, 128, 60], "600 K": [604, 406, 215, 102], "900 K": [685, 487, 295, 147]}, "c": {"300 K": [600, 406, 243, 116], "600 K": [788, 589, 392, 193], "900 K": [834, 635, 436, 234]}}, "conductivity_over_relaxation_time_1e18_per_ohm_m_s": {"300 K": [0.035, 0.35, 3.3, 15], "600 K": [0.026, 0.26, 2.4, 14], "900 K": [0.018, 0.18, 1.7, 12]}, "conductivity_over_relaxation_time_by_axis_1e18_per_ohm_m_s": {"a": {"300 K": [0.052, 0.52, 4.9, 21], "600 K": [0.039, 0.38, 3.5, 20], "900 K": [0.026, 0.26, 2.5, 17]}, "c": {"300 K": [0.00058, 0.0059, 0.071, 3.0], "600 K": [0.0014, 0.014, 0.16, 2.6], "900 K": [0.0021, 0.021, 0.22, 2.6]}}, "fermi_level_below_the_valence_band_top_eV": {"300 K": [-0.1, -0.04, 0.04, 0.21], "600 K": [-0.26, -0.14, -0.01, 0.17], "900 K": [-0.45, -0.27, -0.09, 0.13]}, "conductivity_mass_in_electron_masses": {"300 K": [0.8, 0.81, 0.86, 1.9], "600 K": [1.1, 1.1, 1.2, 2.0], "900 K": [1.6, 1.6, 1.6, 2.3]}, "seebeck_mass_in_electron_masses": {"300 K": [1.2, 1.2, 1.1, 2.2], "600 K": [1.2, 1.2, 1.2, 2.0], "900 K": [1.5, 1.5, 1.6, 2.1]}, "highest_power_factor_over_relaxation_time_1e10_W_per_m_K2_s": {"300 K": 6.1, "600 K": 16, "900 K": 29}, "doping_at_that_power_factor_per_cm3": {"300 K": 1e+21, "600 K": 1e+21, "900 K": 1e+21}, "seebeck_coefficient_at_that_power_factor_microvolt_per_K": {"300 K": 64, "600 K": 108, "900 K": 153}, "with_a_coefficient_of_at_least_100_microvolt_per_K": {"highest_power_factor_over_relaxation_time_1e10_W_per_m_K2_s": {"300 K": 5.9}, "doping_at_that_power_factor_per_cm3": {"300 K": 6e+19}, "seebeck_coefficient_at_that_power_factor_microvolt_per_K": {"300 K": 172}}, "gap_of_these_bands_eV": 2.32}, "ground_state": {"method": "r²SCAN+rVV10", "program": "dft", "energy_above_hull_meV_per_atom": 0, "magnetic_order": "none"}, "notes_on_the_results": {"notes": ["The bands have a gap of 2.32 eV, against a gap of 2.32 eV without spin–orbit coupling.", "Within 0.3 eV of their top, the valence bands have maxima at Γ (one valley) and at A (one valley, 0.27 eV lower). Valleys with a barrier of under 15 meV between them count as one. Where two bands cross, the interpolation can make the crossing look like a valley.", "The sums count the calculated bands' states within 1.2 eV of the band edges, with BoltzTraP2's limit on the Fermi function's argument (fd._FD_XMAX) set to 60. For the second set, our script finds the mean squared velocity at each energy in bins of 0.005 meV, on up to eight randomly shifted k-meshes.", "BoltzTraP2 interpolated the bands from 221 k-points that symmetry leaves distinct, and misses further points near the edges by about 1 meV. The crystal's lattice planes lie up to 8.7 Å apart, so each k-point near a band edge was put on a line of 16 across the zone, at right angles to those planes. As a check, the sums were repeated with lines of half as many, and with a Fourier series that is smoother from one line to the next, each time with other random shifts. That changes the given tables of Seebeck coefficients and conductivities by 1% or less, with a coefficient's size taken as at least 86 μV/K and at most 500.", "The values without an axis are for grains of all orientations side by side. It can conduct under 5% as well along c as it does at best, so the coefficient there is of little use.", "The highest power factor is sought among the dopings of 10¹⁷ to 10²¹ per cm³ that give the coefficient the carriers' own sign, and leave the Fermi level within 0.5 eV of the gap. At 300, 600 and 900 K it is still rising at one of those limits. At 300 K its coefficient is under 100 μV/K in size, so the carriers' own conduction of heat would leave a poor thermoelectric."]}, "run_times": {"this_property": ["r²SCAN single point, 2 runs (13 atoms): 6 s (36 k-points) and 9 s (144 k-points) on 4 vCPUs (AMD EPYC).", "r²SCAN single point with band energies, 2 runs (13 atoms, 36 k-points): 7 s (bands at 12 k-points) and 13 s (bands at 46 k-points) on 4 vCPUs (AMD EPYC).", "r²SCAN+SOC single point with band energies, 4 runs (13 atoms, 36 k-points): from 11 s (bands at 18 k-points) to 67 s (bands at 141 k-points) on 16 vCPUs, summing to 2.0 min.", "BoltzTraP2, band interpolation and Boltzmann transport, 3 runs (13 atoms, 10 bands): from 19 s to 21 s (both of those: 221 irreducible k-points) on 4 vCPUs (AMD EPYC), summing to 60 s.", "BoltzTraP2, band interpolation and search for valleys (13 atoms, 10 bands, 86 irreducible k-points): 2 s on 4 vCPUs (AMD EPYC).", "Together these used 39 vCPU-minutes."]}}